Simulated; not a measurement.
{"material": "Aem2 Ta₃S₂(010) on C2/c Cu₆Sn₅(001)", "family": "joints between two conductors", "design": {"substrate": "Cu6Sn5", "film": "Ta3S2", "fit": 1}, "method": "One abrupt interface between two stoichiometric slabs in vacuum, at 0 K, with the film strained to the substrate. Indices are on the axes of each space group's standard setting. Each crystal was relaxed beforehand in r²SCAN+rVV10 in VASP. The learned potential PET-MAD ranked its faces and endings, and with D3 chose the arrangement, and but for magnetic metals and some other magnets set the film's thinning and inner displacements and each slab's far face, which DFT holds as they are. r²SCAN+rVV10 in our DFT code (PAW, 480 eV, dipole correction) relaxed up to 6 Å on each side of the interface, and the same atoms of each slab alone, for up to three pairs of endings. The values are those of the pair with the highest work of separation less the cost of its two cuts, which is the potential's less what the bare slabs gain in DFT.", "check_against_measurements": {"summary": "The works were compared with published values for 30 pairs. The 6 pairs of solid elements, whose values rest on estimated surface energies, were 0.27 J/m² off (root mean square), but the 24 of a metal on a carbide, nitride or boride, mostly measured as liquid drops and then raised by 28% (the median by which the solid metals' calculated surface energies exceed their liquids' measured surface tensions), were 1.3 J/m² too high on average, and their differences hardly beat predicting none (1.15 against 1.26 J/m²). The work functions of 41 faces, nearly all of elements, were 0.31 eV off, and 0.11 eV too low on average. Works between other compounds, and the distance, are unchecked. About a fifth of the library was added after this comparison: most of its magnets, ordered alloys and semimetals, every crystal of over 24 atoms, and those with Pr, Nd or a noble gas.", "properties": {"work of separation": {"bar": "missed, with an error in a change of 1.18 J/m², against a bar of 0.45 and 1.44 for predicting no change", "least_change_taken_as_resolved": "1.45 J/m²"}, "contact potential": {"bar": "missed, with an error in a change of 0.41 eV, against a bar of 0.30 and 0.82 for predicting no change", "least_change_taken_as_resolved": "0.45 eV"}}}, "warnings": ["Nothing tests how far the two crystals would react in time, or whether this interface could be grown. Other faces, endings or oxygen contents can give very different values."], "substrate": {"formula": "Cu6Sn5", "space_group": "C2/c", "lattice_lengths_A": [10.944, 7.237, 9.824], "face": "(001)", "cells_in_the_ending": 1, "outer_planes_before_relaxing": "Cu, Sn at 0.3 Å, Cu at 0.9 Å, CuSn at 1.4 Å", "on_the_relaxed_bare_face": "each element's outermost atom lies at a depth of 0.0 Å for Sn and 0.1 Å for Cu", "bare_work_function_eV": 4.48}, "film": {"formula": "Ta3S2", "space_group": "Aem2", "lattice_lengths_A": [7.476, 17.226, 5.619], "face": "(010)", "cells_in_the_ending": 1, "outer_planes_before_relaxing": "S₂, Ta₂S₂ at 1.2 Å, Ta₂ at 2.2 Å", "on_the_relaxed_bare_face": "each element's outermost atom lies at a depth of 0.0 Å for S and 1.3 Å for Ta", "note": "The lattice lengths are the unstrained crystal's, and the bare levels the strained film's.", "bare_work_function_eV": 4.95}, "fit": "2 cells of Ta₃S₂(010) on 2 of Cu₆Sn₅(001), with [100] along [010], in 79.2 Å² and 146 atoms; the film is strained by −2.6% and −3.2% in the plane and +2.9% along its normal", "values": {"work_of_separation_J_per_m2": 0.66, "shortest_distance_across_A": 2.23, "contact_potential_eV": 0.47}, "standard_errors": {}, "definitions": {"work_of_separation_J_per_m2": "The energy to part the interface into two relaxed slabs, with the film still strained.", "shortest_distance_across_A": "The shortest distance between an atom of the substrate and one of the film.", "contact_potential_eV": "The film's work function less the substrate's, on the bare faces that join."}, "search": ["the learned potential PET-MAD, with D3's dispersion, relaxed 96 placings of 3 pairs of endings, and has a work of separation of 0.98 J/m² for this one", "Cu₆Sn₅ ends, before relaxing and in one cell of its face, in Cu, Sn at 0.3 Å, Cu at 0.9 Å, CuSn at 1.4 Å", "Ta₃S₂ ends, before relaxing and in one cell of its face, in S₂, Ta₂S₂ at 1.2 Å, Ta₂ at 2.2 Å"], "other_endings": ["in the same DFT with Cu₆Sn₅ ending in Cu, CuSn at 0.9 Å, Sn at 1.3 Å, Cu at 2.1 Å, which ranks 0.07 J/m² behind: contact potential +0.52 eV and work of separation 0.62 J/m², with a bare work function of 4.42 eV for Cu₆Sn₅ and S–Cu nearest across (its joined cell's furthest atom, of Cu, moved 0.45 Å)", "in the same DFT with Cu₆Sn₅ ending in CuSn, Sn at 0.6 Å, Cu at 1.3 Å, Sn at 1.7 Å, which ranks 0.15 J/m² behind: contact potential +0.42 eV and work of separation 0.51 J/m², with a bare work function of 4.53 eV for Cu₆Sn₅ and S–Cu nearest across (its joined cell's furthest atom, of Sn, moved 0.48 Å)"], "bonding": "shortest distance across 2.23 Å (S–Cu, the film's atom first); contacts within 1.17 times their covalent radii and 0.7 Å of both atoms' shortest: S–Cu 5.1 per nm² at 2.23–2.63 Å, S–Sn 1.3 per nm² at 2.65 Å, Ta–Sn 1.3 per nm² at 3.07 Å", "structure": {"cell_A": [[-3.992, 6.036, 0.0], [-9.128, -6.036, 0.0], [0.0, 0.0, 44.8]], "symbols": "Sn Cu Sn Cu Sn Cu Cu Sn Cu Sn Cu Sn Cu Sn Cu Sn Cu Cu Sn Cu Sn Cu Sn Cu Sn Cu Sn Cu Cu Sn Cu Sn Cu Sn Cu Sn Cu Sn Cu Cu Sn Cu Sn Cu Sn Cu Sn Cu Sn Cu Cu Sn Cu Sn Cu Sn Cu Sn Cu Sn Cu Cu Sn Cu Sn Cu S S Ta Ta S S Ta Ta Ta Ta Ta Ta Ta Ta S S Ta Ta S S S S Ta Ta S S Ta Ta Ta Ta Ta Ta Ta Ta S S Ta Ta S S S S Ta Ta S S Ta Ta Ta Ta Ta Ta Ta Ta S S Ta Ta S S S S Ta Ta S S Ta Ta Ta Ta Ta Ta Ta Ta S S Ta Ta S S", "substrate_atoms": 66, "positions_from_the_learned_potential_A": [[-7.54, -2.24, 6.76], [-4.71, 1.24, 7.21], [-10.89, -1.47, 7.12], [-6.66, -0.07, 8.01], [-2.3, 1.53, 8.13], [-8.73, -1.16, 8.95], [-4.38, 0.04, 9.4], [-8.46, -3.82, 9.36], [-10.7, -2.48, 9.8], [-3.92, 4.69, 10.37], [-3.43, 2.07, 10.68], [-9.51, -0.52, 11.49], [-5.34, 0.81, 11.74], [-10.27, -3.86, 12.03], [-7.22, -0.47, 12.8], [-4.18, 2.92, 13.13], [-9.12, -1.91, 13.72], [-8.86, -4.45, 14.17], [-11.41, -0.59, 14.17], [-1.96, 2.83, 14.63], [-1.81, 0.2, 15.19], [-4.01, 1.66, 15.56], [-8.88, -2.96, 16.32], [-5.96, 0.4, 16.49], [-3.07, 3.77, 16.89], [-7.89, -0.83, 17.57], [-3.58, 0.64, 18.01], [-10.02, -1.98, 18.51], [-12.23, -0.75, 19.06], [-9.71, -4.58, 19.01], [-2.86, 2.76, 19.44], [-7.65, -2.21, 19.78], [-4.94, 1.29, 20.2], [-4.97, 3.8, 6.76], [-7.28, -4.79, 7.21], [-4.33, -1.47, 7.12], [-4.1, 5.97, 8.01], [-8.86, 1.53, 8.13], [-2.17, -1.16, 8.95], [-10.94, 0.04, 9.4], [-5.89, 2.22, 9.36], [-4.14, -2.48, 9.8], [-6.49, -1.35, 10.37], [-9.99, 2.07, 10.68], [-2.95, -0.52, 11.49], [-7.9, -5.23, 11.74], [-7.71, 2.18, 12.03], [-4.65, 5.57, 12.8], [-6.75, -3.11, 13.13], [-6.55, 4.13, 13.72], [-6.29, 1.59, 14.17], [-4.85, -0.59, 14.17], [-8.52, 2.83, 14.63], [-8.38, 0.19, 15.19], [-10.59, 1.64, 15.59], [-6.23, 3.11, 16.26], [-8.53, -5.61, 16.6], [-5.64, -2.3, 16.85], [-1.33, -0.8, 17.58], [-10.11, 0.64, 18.08], [-3.46, -1.99, 18.38], [-5.61, -0.78, 18.95], [-7.06, 1.44, 18.78], [-5.21, -3.28, 19.63], [-5.35, 4.12, 19.96], [-7.24, -4.68, 20.3], [-5.11, 4.32, 38.04], [-6.11, 0.87, 38.04], [-7.77, 2.01, 36.7], [-4.71, 2.34, 36.7], [-4.48, -1.77, 36.71], [-2.91, 0.81, 36.71], [-2.23, -1.4, 35.76], [-6.25, -0.28, 35.76], [-3.95, 3.74, 34.27], [-6.19, 2.16, 34.27], [-4.7, -2.44, 34.31], [-3.61, 0.86, 34.31], [-6.27, -0.28, 32.84], [-2.24, -1.42, 32.83], [-2.88, 0.78, 31.95], [-4.5, -1.76, 31.94], [-4.71, 2.29, 31.8], [-7.82, 2.01, 31.8], [-6.11, 0.71, 30.6], [-5.25, 4.37, 30.6], [-7.53, 2.86, 29.15], [-3.83, 2.23, 29.14], [-5.54, 3.53, 27.95], [-6.98, 0.78, 27.94], [-2.22, -0.24, 27.79], [-5.16, -0.72, 27.79], [-4.52, -2.93, 26.91], [-3.98, 1.23, 26.9], [-6.23, 2.24, 25.45], [-3.92, 3.67, 25.46], [-2.42, -0.93, 25.42], [-5.89, -0.63, 25.43], [-3.95, 1.21, 23.98], [-4.53, -2.88, 24.01], [-5.16, -0.69, 23.01], [-2.19, -0.27, 23.04], [-6.98, 0.82, 23.05], [-5.54, 3.47, 22.91], [-3.65, 2.28, 21.72], [-7.67, 2.76, 21.74], [-9.67, 1.3, 38.04], [-10.68, -2.15, 38.04], [-12.34, -1.01, 36.7], [-9.28, -0.68, 36.7], [-9.04, -4.78, 36.71], [-7.47, -2.21, 36.71], [-6.79, -4.41, 35.76], [-10.81, -3.3, 35.76], [-8.51, 0.72, 34.27], [-10.75, -0.86, 34.27], [-9.26, -5.46, 34.31], [-8.17, -2.15, 34.31], [-10.83, -3.3, 32.84], [-6.81, -4.44, 32.83], [-7.45, -2.23, 31.95], [-9.07, -4.77, 31.94], [-9.27, -0.73, 31.8], [-12.38, -1.01, 31.8], [-10.68, -2.31, 30.6], [-9.81, 1.35, 30.6], [-12.09, -0.16, 29.15], [-8.4, -0.79, 29.14], [-10.1, 0.51, 27.95], [-11.55, -2.23, 27.94], [-6.78, -3.26, 27.79], [-9.73, -3.74, 27.79], [-9.08, -5.95, 26.91], [-8.55, -1.79, 26.9], [-10.8, -0.8, 25.49], [-8.47, 0.66, 25.47], [-7.01, -3.95, 25.44], [-10.44, -3.68, 25.42], [-8.52, -1.79, 24.0], [-9.09, -5.94, 23.96], [-9.7, -3.72, 23.02], [-6.76, -3.26, 23.07], [-11.53, -2.22, 23.08], [-10.09, 0.5, 23.05], [-8.4, -0.67, 21.75], [-11.97, -0.27, 21.67]], "relaxed_positions_A": [[-7.54, -2.24, 6.76], [-4.71, 1.24, 7.21], [-10.89, -1.47, 7.12], [-6.66, -0.07, 8.01], [-2.3, 1.53, 8.13], [-8.73, -1.16, 8.95], [-4.38, 0.04, 9.4], [-8.46, -3.82, 9.36], [-10.7, -2.48, 9.8], [-3.92, 4.69, 10.37], [-3.43, 2.07, 10.68], [-9.51, -0.52, 11.49], [-5.34, 0.81, 11.74], [-10.27, -3.86, 12.03], [-7.22, -0.47, 12.8], [-4.18, 2.92, 13.13], [-9.12, -1.91, 13.72], [-8.86, -4.45, 14.17], [-11.41, -0.59, 14.17], [-1.96, 2.83, 14.63], [-1.79, 0.2, 15.18], [-4.01, 1.65, 15.55], [-8.89, -2.99, 16.33], [-5.95, 0.38, 16.52], [-3.08, 3.78, 16.84], [-7.88, -0.85, 17.58], [-3.55, 0.59, 17.98], [-10.0, -2.01, 18.52], [-12.21, -0.78, 19.02], [-9.72, -4.61, 19.07], [-2.88, 2.76, 19.38], [-7.63, -2.24, 19.84], [-4.81, 1.29, 20.13], [-4.97, 3.8, 6.76], [-7.28, -4.79, 7.21], [-4.33, -1.47, 7.12], [-4.1, 5.97, 8.01], [-8.86, 1.53, 8.13], [-2.17, -1.16, 8.95], [-10.94, 0.04, 9.4], [-5.89, 2.22, 9.36], [-4.14, -2.48, 9.8], [-6.49, -1.35, 10.37], [-9.99, 2.07, 10.68], [-2.95, -0.52, 11.49], [-7.9, -5.23, 11.74], [-7.71, 2.18, 12.03], [-4.65, 5.57, 12.8], [-6.75, -3.11, 13.13], [-6.55, 4.13, 13.72], [-6.29, 1.59, 14.17], [-4.85, -0.59, 14.17], [-8.52, 2.83, 14.63], [-8.36, 0.18, 15.19], [-10.58, 1.63, 15.6], [-6.24, 3.08, 16.28], [-8.52, -5.62, 16.59], [-5.64, -2.29, 16.85], [-1.32, -0.81, 17.55], [-10.09, 0.62, 18.09], [-3.44, -2.04, 18.41], [-5.59, -0.82, 19.0], [-7.04, 1.39, 18.87], [-5.2, -3.32, 19.69], [-5.35, 4.16, 20.02], [-7.24, -4.75, 20.3], [-5.11, 4.35, 38.13], [-6.11, 0.9, 38.13], [-7.77, 2.04, 36.79], [-4.71, 2.37, 36.79], [-4.48, -1.73, 36.8], [-2.9, 0.84, 36.8], [-2.23, -1.36, 35.85], [-6.25, -0.25, 35.85], [-3.95, 3.77, 34.36], [-6.19, 2.2, 34.35], [-4.69, -2.41, 34.4], [-3.61, 0.9, 34.4], [-6.27, -0.25, 32.92], [-2.24, -1.39, 32.92], [-2.88, 0.82, 32.04], [-4.5, -1.72, 32.03], [-4.7, 2.32, 31.89], [-7.81, 2.04, 31.88], [-6.11, 0.75, 30.69], [-5.25, 4.4, 30.69], [-7.53, 2.89, 29.24], [-3.83, 2.26, 29.23], [-5.53, 3.56, 28.03], [-6.98, 0.82, 28.03], [-2.22, -0.21, 27.88], [-5.16, -0.69, 27.88], [-4.52, -2.89, 27.0], [-3.98, 1.27, 26.99], [-6.25, 2.25, 25.54], [-3.94, 3.68, 25.54], [-2.42, -0.91, 25.53], [-5.9, -0.6, 25.52], [-3.97, 1.24, 24.06], [-4.54, -2.87, 24.1], [-5.16, -0.68, 23.11], [-2.2, -0.21, 23.15], [-6.99, 0.82, 23.11], [-5.57, 3.54, 23.02], [-3.76, 2.3, 21.82], [-7.65, 2.77, 21.83], [-9.67, 1.33, 38.13], [-10.68, -2.12, 38.13], [-12.34, -0.97, 36.79], [-9.27, -0.65, 36.79], [-9.04, -4.75, 36.8], [-7.47, -2.17, 36.8], [-6.79, -4.38, 35.85], [-10.81, -3.27, 35.85], [-8.51, 0.75, 34.36], [-10.75, -0.82, 34.35], [-9.26, -5.42, 34.4], [-8.17, -2.12, 34.4], [-10.83, -3.26, 32.92], [-6.8, -4.41, 32.92], [-7.45, -2.2, 32.04], [-9.06, -4.74, 32.03], [-9.27, -0.7, 31.89], [-12.38, -0.97, 31.88], [-10.68, -2.27, 30.69], [-9.81, 1.38, 30.69], [-12.09, -0.12, 29.24], [-8.39, -0.76, 29.23], [-10.1, 0.54, 28.03], [-11.55, -2.2, 28.03], [-6.78, -3.23, 27.88], [-9.73, -3.71, 27.88], [-9.08, -5.91, 27.0], [-8.55, -1.75, 26.99], [-10.82, -0.77, 25.56], [-8.5, 0.67, 25.56], [-6.99, -3.92, 25.54], [-10.46, -3.63, 25.52], [-8.54, -1.76, 24.08], [-9.08, -5.91, 24.07], [-9.71, -3.7, 23.11], [-6.77, -3.21, 23.16], [-11.53, -2.2, 23.13], [-10.11, 0.55, 23.11], [-8.43, -0.65, 21.8], [-12.01, -0.23, 21.79]], "largest_force_eV_per_A": 0.039}, "run_times": ["structure search with the learned potential PET-MAD and D3 (146 atoms): 236 s on 16 vCPUs (AMD EPYC).", "r²SCAN+rVV10 relaxation of a slab in our DFT code, 7 runs (66 to 146 atoms): 50 to 372 s each on 16 vCPUs (AMD EPYC, Intel Xeon).", "r²SCAN+rVV10 single point of a slab in our DFT code, 3 runs (146 atoms): 364 to 406 s each on 60 vCPUs (AMD EPYC).", "r²SCAN+rVV10 single point of a slab in our DFT code, 4 runs (66 to 80 atoms): 122 to 272 s each on 16 vCPUs (AMD EPYC, Intel Xeon)."]}